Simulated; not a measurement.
{"series": "Guests making the same hops into vacancies of amorphous Co₂₀Fe₆₀B₂₀: hop 4, between sites of Fe", "what_changes": "the guest", "about": "These values are gathered from the members' own records, and the series may have further members that aren't given here. A pair of members is compared in the methods that have both. The methods disagree on it if two put it in opposite orders, each by more than any stated margin, and it's otherwise too close to tell if one is within that margin. Signs are counted likewise. A percentage is null where the mean size is within the margin. Agreement between methods doesn't show that they're right.", "quantities": [{"quantity": "the energy of putting the guest on that site, against both elements, in eV", "methods_and_checks": ["Plane-wave PAW DFT, on paths that a learned potential proposed, in cells of 100 to 120 atoms that learned potentials quenched. The other methods are single points on them, and PBEsol's and RPBE's are scaled to their own volumes. This missed its check. In 16 cases in Pd–Cu–Si and Fe–Ni–B glasses, changes between guests in the main method's mean activation over the host's own atom were set against those in measured activation energies of diffusion (as tabulated by Faupel et al., Rev. Mod. Phys., 2003). They were off by a mean of 0.92 eV, or 105% of their measured size, and 20 of the 45 over 0.3 eV had the right sign. No barrier, binding, substitution energy or vacancy's energy was checked by itself. Sites differ, and one guest's barriers in one host scatter by a median 60% of their mean."], "members": [{"member": "Li"}, {"member": "Be"}, {"member": "B"}, {"member": "Na"}, {"member": "Mg"}, {"member": "Al"}, {"member": "Si"}, {"member": "P"}, {"member": "K"}, {"member": "Ti"}, {"member": "V"}, {"member": "Cr"}, {"member": "Mn"}, {"member": "Co"}, {"member": "Ni"}, {"member": "Zn"}, {"member": "Ga"}, {"member": "Ge"}, {"member": "Y"}, {"member": "Zr"}, {"member": "Nb"}, {"member": "Mo"}, {"member": "Ru"}, {"member": "Rh"}, {"member": "Pd"}, {"member": "Ag"}, {"member": "In"}, {"member": "Sn"}, {"member": "Sb"}, {"member": "La"}, {"member": "Hf"}, {"member": "Ta"}, {"member": "W"}, {"member": "Re"}, {"member": "Ir"}, {"member": "Pt"}, {"member": "Au"}, {"member": "Bi"}]}, {"quantity": "the guest's binding to the vacancy, positive where they attract, in eV", "methods_and_checks": ["Plane-wave PAW DFT, on paths that a learned potential proposed, in cells of 100 to 120 atoms that learned potentials quenched. The other methods are single points on them, and PBEsol's and RPBE's are scaled to their own volumes. This missed its check. In 16 cases in Pd–Cu–Si and Fe–Ni–B glasses, changes between guests in the main method's mean activation over the host's own atom were set against those in measured activation energies of diffusion (as tabulated by Faupel et al., Rev. Mod. Phys., 2003). They were off by a mean of 0.92 eV, or 105% of their measured size, and 20 of the 45 over 0.3 eV had the right sign. No barrier, binding, substitution energy or vacancy's energy was checked by itself. Sites differ, and one guest's barriers in one host scatter by a median 60% of their mean."], "members": [{"member": "Li"}, {"member": "Be"}, {"member": "B"}, {"member": "Na"}, {"member": "Mg"}, {"member": "Al"}, {"member": "Si"}, {"member": "P"}, {"member": "K"}, {"member": "Ti"}, {"member": "V"}, {"member": "Cr"}, {"member": "Mn"}, {"member": "Co"}, {"member": "Ni"}, {"member": "Zn"}, {"member": "Ga"}, {"member": "Ge"}, {"member": "Y"}, {"member": "Zr"}, {"member": "Nb"}, {"member": "Mo"}, {"member": "Ru"}, {"member": "Rh"}, {"member": "Pd"}, {"member": "Ag"}, {"member": "In"}, {"member": "Sn"}, {"member": "Sb"}, {"member": "La"}, {"member": "Hf"}, {"member": "Ta"}, {"member": "W"}, {"member": "Re"}, {"member": "Ir"}, {"member": "Pt"}, {"member": "Au"}, {"member": "Bi"}]}, {"quantity": "the hop's barrier, in eV", "methods_and_checks": ["Plane-wave PAW DFT, on paths that a learned potential proposed, in cells of 100 to 120 atoms that learned potentials quenched. The other methods are single points on them, and PBEsol's and RPBE's are scaled to their own volumes. This missed its check. In 16 cases in Pd–Cu–Si and Fe–Ni–B glasses, changes between guests in the main method's mean activation over the host's own atom were set against those in measured activation energies of diffusion (as tabulated by Faupel et al., Rev. Mod. Phys., 2003). They were off by a mean of 0.92 eV, or 105% of their measured size, and 20 of the 45 over 0.3 eV had the right sign. No barrier, binding, substitution energy or vacancy's energy was checked by itself. Sites differ, and one guest's barriers in one host scatter by a median 60% of their mean."], "members": [{"member": "Li"}, {"member": "Be"}, {"member": "B"}, {"member": "Na"}, {"member": "Mg"}, {"member": "Al"}, {"member": "Si"}, {"member": "P"}, {"member": "K"}, {"member": "Ti"}, {"member": "V"}, {"member": "Cr"}, {"member": "Mn"}, {"member": "Fe"}, {"member": "Co"}, {"member": "Ni"}, {"member": "Zn"}, {"member": "Ga"}, {"member": "Ge"}, {"member": "Y"}, {"member": "Zr"}, {"member": "Nb"}, {"member": "Mo"}, {"member": "Ru"}, {"member": "Rh"}, {"member": "Pd"}, {"member": "Ag"}, {"member": "In"}, {"member": "Sn"}, {"member": "Sb"}, {"member": "La"}, {"member": "Hf"}, {"member": "Ta"}, {"member": "W"}, {"member": "Re"}, {"member": "Ir"}, {"member": "Pt"}, {"member": "Au"}, {"member": "Bi"}]}, {"quantity": "the energy of forming the vacancy beside the guest and making the hop, over that for the host's own atom, in eV", "methods_and_checks": ["Plane-wave PAW DFT, on paths that a learned potential proposed, in cells of 100 to 120 atoms that learned potentials quenched. The other methods are single points on them, and PBEsol's and RPBE's are scaled to their own volumes. This missed its check. In 16 cases in Pd–Cu–Si and Fe–Ni–B glasses, changes between guests in the main method's mean activation over the host's own atom were set against those in measured activation energies of diffusion (as tabulated by Faupel et al., Rev. Mod. Phys., 2003). They were off by a mean of 0.92 eV, or 105% of their measured size, and 20 of the 45 over 0.3 eV had the right sign. No barrier, binding, substitution energy or vacancy's energy was checked by itself. Sites differ, and one guest's barriers in one host scatter by a median 60% of their mean."], "members": [{"member": "Li"}, {"member": "Be"}, {"member": "B"}, {"member": "Na"}, {"member": "Mg"}, {"member": "Al"}, {"member": "Si"}, {"member": "P"}, {"member": "K"}, {"member": "Ti"}, {"member": "V"}, {"member": "Cr"}, {"member": "Mn"}, {"member": "Co"}, {"member": "Ni"}, {"member": "Zn"}, {"member": "Ga"}, {"member": "Ge"}, {"member": "Y"}, {"member": "Zr"}, {"member": "Nb"}, {"member": "Mo"}, {"member": "Ru"}, {"member": "Rh"}, {"member": "Pd"}, {"member": "Ag"}, {"member": "In"}, {"member": "Sn"}, {"member": "Sb"}, {"member": "La"}, {"member": "Hf"}, {"member": "Ta"}, {"member": "W"}, {"member": "Re"}, {"member": "Ir"}, {"member": "Pt"}, {"member": "Au"}, {"member": "Bi"}]}]}